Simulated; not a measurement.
{"formula": "BaLa2Zn3", "space_group": "P4/mmm", "property": "relaxed structure and formation energy", "method": {"name": "r²SCAN", "program": "dft", "known_error": "On alloys and other crystals with few anions or none in our tests, it missed measured formation enthalpies by 0.05 eV per atom and volumes by 1.5% on average. Its competing phases and elements may have used any of our builds. Put on one zero, their energies agreed within 0.13 meV per atom in nine of ten, but about one magnetic run in fifty ended in another state."}, "notes": ["A learned potential took the relaxation's first steps, and DFT finished it. No distortion of lower symmetry was looked for, except any that an order of spins or orbitals brings, so the crystal may be unstable against one.", "The hull is built from a list of measured and predicted phases of these elements, in the same method. Most of those were relaxed by a learned potential and then loosely by DFT, which in a few left the potential's cell as it was.", "The states at the Fermi level are averaged over about 0.1 eV.", "A label such as Zn1 counts that element's sites, in the structure's order.", "The formation energy is relative to bcc Ba, double hcp La and hcp Zn.", "Our list of phases has no other structure of this formula, so none was compared."], "values": {"formation_energy_eV_per_atom": -0.27, "energy_above_hull_meV_per_atom": 39, "cohesive_energy_eV_per_atom": 2.66, "band_gap_eV": 0.0, "states_at_fermi_level_per_eV_per_atom": 0.7, "unenhanced_sommerfeld_coefficient_mJ_per_K2_per_mol_of_atoms": 1.65, "density_g_per_cm3": 5.91, "volume_Å3_per_atom": 28.61, "magnetic_order": "none", "dimensions_of_bonding": 3, "is_polar": false, "nearest_neighbours_Å": {"La–Zn": 3.22, "Ba–Zn": 3.55}, "neighbours": {"Ba": "8 Zn at 3.55 Å, 4 Ba at 3.85 Å and 2 La at 3.99 Å", "La": "8 Zn (4 at 3.22 and 4 at 3.27 Å), 5 La (1 at 3.62 and 4 at 3.85 Å) and 1 Ba at 3.99 Å", "Zn1": "8 La at 3.27 Å", "Zn2": "4 La at 3.22 Å, 1 Zn at 3.52 Å and 4 Ba at 3.55 Å"}, "lowest_mixture_of_other_formulas": [{"formula": "LaZn2", "space_group": "Imma", "share_of_atoms": 0.5, "formation_energy_eV_per_atom": -0.4, "structure_is_from": "the Materials Project"}, {"formula": "LaZn", "space_group": "Pm-3m", "share_of_atoms": 0.333, "formation_energy_eV_per_atom": -0.329, "structure_is_from": "the Materials Project"}, {"formula": "Ba", "share_of_atoms": 0.167}], "energy_above_that_mixture_meV_per_atom": 39}, "structure": {"cell": {"a": 3.847, "c": 11.596}, "sites": [["Ba", "1a", 0, 0, 0], ["La", "2g", 0, 0, 0.3439], ["Zn", "1d", 0.5, 0.5, 0.5], ["Zn", "2h", 0.5, 0.5, 0.1962]], "relaxed_in": "r²SCAN", "before_relaxation": {"source": "a calculated one from the Alexandria database", "space_group": "P4/mmm", "cell": {"a": 3.86, "c": 11.663}, "sites": [["Ba", "1a", 0, 0, 0], ["La", "2g", 0, 0, 0.3448], ["Zn", "1d", 0.5, 0.5, 0.5], ["Zn", "2h", 0.5, 0.5, 0.1972]]}}, "notes_on_the_results": {"notes": ["The relaxed crystal is itself among the listed phases, one from Alexandria.", "No lower state came from starting with parallel or opposed spins."]}, "run_times": {"relaxation_and_ground_state": ["The learned potential PET-MAD, first guess at the structure, which DFT may not use (6 atoms): 14 s on 4 vCPUs (Intel Xeon).", "r²SCAN single point, 10 runs: from 10 s (6 atoms, 256 k-points, light settings) to 24 s (12 atoms, 128 k-points, spin-polarised, light settings) on 4 vCPUs (AMD EPYC), summing to 2.9 min.", "r²SCAN single point (12 atoms, 128 k-points, spin-polarised, light settings): 10 s on 16 vCPUs (AMD EPYC).", "r²SCAN relaxation (6 atoms, 256 k-points, 4 steps): 19 s on 4 vCPUs (AMD EPYC).", "r²SCAN single point with band energies (6 atoms, 256 k-points, bands at 126 k-points): 19 s on 4 vCPUs (AMD EPYC).", "Together these used 18 vCPU-minutes."]}}